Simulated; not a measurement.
{"formula": "LaRhAs", "space_group": "P6_3/mmc", "property": "Bader charges", "method": {"name": "r²SCAN, with Bader's analysis of the density", "program": "our DFT code", "known_error": "In our tests on over 100 crystals, our DFT code's and VASP's mean charges of an element differed by 0.01 e in the median, and by about 0.3 e at most, in perchlorates, where our DFT code's match a calculation with all the electrons."}, "notes": ["A Bader charge is not an oxidation state: in a salt it's usually smaller, and in an alloy it also counts how the atoms share the space.", "Our own script averages the atoms' charges, and gives any maximum of the density on a bond between two like atoms of a non-metal or metalloid to those atoms.", "Electrons between the atoms, as in an electride, count as an atom's unless the density has a maximum there."], "values": {"mean_charges_e": {"La": 1.61, "Rh": -0.79, "As": -0.82}, "mean_basin_volumes_Å3": {"La": 21.4, "Rh": 22.2, "As": 22.5}}, "structure": {"cell": {"a": 4.268, "c": 16.76}, "sites": [["La", "2a", 0, 0, 0], ["La", "2b", 0, 0, 0.25], ["Rh", "4f", "1/3", "2/3", 0.1216], ["As", "4f", "1/3", "2/3", 0.6274]], "relaxed_in": "r²SCAN", "starting_structure": "a calculated one from the Alexandria database"}, "ground_state": {"method": "r²SCAN", "program": "our DFT code", "energy_above_hull_meV_per_atom": 26, "magnetic_order": "none"}, "notes_on_the_results": {"notes": ["The remaining notes are on the crystal's structure and ground state.", "The crystal lies 26 meV per atom above another structure of this formula, a measured one (COD 1532308) in space group I4_1md."]}, "run_times": {"this_property": ["Our DFT code, r²SCAN single point with Bader charges (12 atoms, 432 k-points): 51 s on 4 vCPUs (Intel Xeon)."]}}